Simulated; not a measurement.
{"compound": "Mo2Cl10", "formula": "Cl10Mo2", "g_per_mol": 546.4, "ligands_with_charges_guessed_from_their_bond_lengths": {"Cl": "[Cl-], bound 8 by 1 Cl, 2 by 1 Cl to 2 metal atoms"}, "crystal": "The start is a measured structure (at 293 K, Beck and Wolf, 1997, doi:10.1107/S0108768197008331; COD 2101942). As it's used here, it's in P-1 and is made of molecules, with 1 Cl10Mo2 in a primitive cell.", "method": "Plane-wave PAW DFT in VASP 6.6.1, at 520 eV, without spin–orbit coupling. rev-vdW-DF2 relaxed the crystal, with its cell and in its starting symmetry unless a mode at Γ proved clearly unstable, and the free molecule. r²SCAN-D4, r²SCAN+rVV10 and, in all but the dearest crystals, PBE0-D4 are single points on those structures. The compound is taken to stay this crystal and to evaporate whole: melting, other crystal forms, the loss of a ligand and decomposition weren't calculated, so a value doesn't show that it can be sublimed. Each molecule is in a cube that keeps it over 9 Å from its images, with a dipole correction. The crystal's k-mesh is 3×3×2 for its energies, in a primitive cell of 6.0×6.6×8.9 Å. PBE0's exact exchange is cut off at 7 Å in both phases. No other size of molecule was tried in the vapour. Every method shares rev-vdW-DF2's harmonic vibrations. The crystal has no thermal expansion or disorder, which overstates the entropy of sublimation and the pressure. The gas is ideal, with one conformer and any mirror image. Above its melting point the real pressure is the liquid's, which is lower. The vibrations come from finite differences, of 0.015 Å in the gas and 0.015 Å in the crystal, in a cell of 132 atoms at one k-point, with Phonopy and no dipole–dipole correction. Imaginary modes count as real, and none as under 8 cm⁻¹.", "known_errors": ["In a check against measurements, rev-vdW-DF2 met our marks for enthalpies and temperatures, but missed our mark for changes between like compounds. They're mostly halides, carbonyls, cyclopentadienyls and β-diketonates, with no amide or alkoxide. Some vibrations, single points and gases' shapes were redone after its first scores.", "On 69 measured crystals the enthalpy's mean error was 13% in rev-vdW-DF2, 13% in r²SCAN-D4, 19% in r²SCAN+rVV10 and 11% in PBE0-D4, with biases of +8%, +3%, +17% and +3%. Part of that is the measurements', as two of one compound differ by 13% on average, in the 39 that have several. In rev-vdW-DF2 the change between 92 like pairs was off by 14 kJ/mol (81% of its mean size), with the right sign in 40 of the 53 changes of 10 kJ/mol or more.", "On 29, the kelvins at which a measured pressure is reached were off by 8%, 12%, 8% and 12%, in that order of methods, and the pressures by a mean 1.0, 1.6, 1.0 and 1.7 powers of ten. For the 16 metal-organics, hypothetical packings included, log10 of the calculated pressure over the measured one averaged +1.2, +1.9, +0.1 and +2.4, and 9 M(acac)3's entropies of sublimation were 12 to 20% too high, which r²SCAN+rVV10's high enthalpies offset.", "Hypothetical packings were off by 24% in 25 enthalpies and 15% in 6 temperatures, in rev-vdW-DF2. The worst temperature, ZrBr4's, was off by -44%.", "A second DFT program, our DFT code, repeated 44 early crystals' static energies on the same structures. It differed by a mean 1.5% in r²SCAN+rVV10, but was always lower in rev-vdW-DF2: by 4 to 7% for compounds with carbon, and by up to 18% for halides.", "In small crystals, 680 eV (six tested) or finer grids (five) moved the static energies by 0.6% at most. Another 3 Å on the least vacuum and the mesh's least repeat (eleven) moved them by up to 0.3%, or 2% in SbI3. A larger cell for the vibrations moved six crystals' entropies by up to 1.6%, and their lowest optical modes by up to 7%, but in 39 whose first cell had forces of over 0.04 eV/Å it moved the entropy by up to 6%, and in 17 of those a low mode by 10 to 58%. ", "For a random 30 early molecules of over 35 atoms, a longer search of the gas's shapes, from another seed, gained at most 0.6 kJ/mol (0.3% of the static energy). "], "spin": {"net_unpaired_electrons": "2", "about": "The lowest that was found in r²SCAN, for the molecule in its starting shape. It's held in both phases, with the crystal's molecules parallel. The others may differ in a metal's own spin, and so needn't be a ladder of couplings. The monomer's spin was chosen separately.", "others_in_kJ_per_mol_above_it": {"0 (opposed spins)": 1, "0": 77, "4": 183, "6": 366}}, "sublimation": [{"change": "Mo2Cl10, crystal → Mo2Cl10, gas", "static_energy_kJ_per_mol": {"rev-vdW-DF2": 143.1, "r²SCAN-D4": 111.6, "r²SCAN+rVV10": 133.6, "PBE0-D4": 118.5, "range": "31.5 kJ/mol, 25% of their mean size"}, "enthalpy_at_298_K_kJ_per_mol": {"rev-vdW-DF2": 138.3, "r²SCAN-D4": 106.7, "r²SCAN+rVV10": 128.7, "PBE0-D4": 113.7, "range": "31.6 kJ/mol, 26% of their mean size"}, "entropy_at_298_K_and_1_bar_J_per_mol_K": 215, "zero_point_change_kJ_per_mol": -2.3}, {"change": "1/2 Mo2Cl10, crystal → MoCl5 (the monomer), gas", "static_energy_kJ_per_mol": {"rev-vdW-DF2": 101.5, "r²SCAN-D4": 83.3, "r²SCAN+rVV10": 98.5, "PBE0-D4": 85.5, "range": "18.2 kJ/mol, 20% of their mean size"}, "enthalpy_at_298_K_kJ_per_mol": {"rev-vdW-DF2": 96.7, "r²SCAN-D4": 78.5, "r²SCAN+rVV10": 93.7, "PBE0-D4": 80.7, "range": "18.2 kJ/mol, 21% of their mean size"}, "entropy_at_298_K_and_1_bar_J_per_mol_K": 198, "zero_point_change_kJ_per_mol": -2.7}], "vapour_pressure_over_the_crystal": {"°C": [25, 50, 100, 150], "log10_Pa": {"r²SCAN-D4": [2.6, 4.3, 5.6], "r²SCAN+rVV10": [-1.1, 0.2, 2.2, 3.7], "PBE0-D4": [1.2, 2.3, 4.0, 5.3]}, "K_at_which_it_is_133_Pa_(1_Torr)": {"rev-vdW-DF2": 384, "r²SCAN-D4": 311, "r²SCAN+rVV10": 371, "PBE0-D4": 320, "range": "73 K, 21% of their mean size"}, "share_of_the_molecules_there": {"Mo2Cl10": {"rev-vdW-DF2": 1.8e-05, "r²SCAN-D4": 0.00015, "r²SCAN+rVV10": 9.4e-05, "PBE0-D4": 3.2e-05}, "MoCl5 (the monomer)": {"rev-vdW-DF2": 1.0, "r²SCAN-D4": 1.0, "r²SCAN+rVV10": 1.0, "PBE0-D4": 1.0}}}, "parts_of_the_first_static_energy_kJ_per_mol": {"parting_the_rigid_molecules_in_rev-vdW-DF2": 145.7, "their_relaxing_in_the_gas_in_rev-vdW-DF2": -2.7, "the_D4_term_of_r²SCAN-D4": 74.0, "the_D4_term_of_PBE0-D4": 149.2}, "in_rev-vdW-DF2": {"mean_bonds_Å": {"measured": {"Mo–Cl": 2.341}, "relaxed_crystal": {"Mo–Cl": 2.353}, "gas": {"Mo–Cl": 2.356}}, "crystal": {"density_g_per_cm3": 3.054, "short_contacts_between_molecules_Å": {"Cl···Cl": 3.42, "Mo···Cl": 4.23}, "lowest_optical_modes_at_Γ_cm-1": "47 57 68 69 81 85 86 97 108 114 123 128", "space_group": "P-1", "hall_symbol": "-P 1", "cell_Å_and_degrees": [6.049, 6.578, 8.942, 108.453, 90.153, 116.695], "fractional_sites": "Mo 0.8944 0.2824 0.2813; Cl 0.6921 0.4948 0.2564; Cl 0.5535 0.9170 0.1593; Cl 0.1231 0.1209 0.3526; Cl 0.0717 0.3121 0.0617; Cl 0.7506 0.3092 0.5465"}, "gas": {"Mo2Cl10": {"search": "The learned potential OrbMol-v2 relaxed 8 shaken starts, with any groups turned, and no other isomer tried. DFT relaxed the shape that it has in the crystal's start, and the potential's lowest. They ended within 0.3 kJ/mol.", "ligand_atoms_at_bonding_distance": "Mo has 6 Cl (×2)", "dipole_D": 0.0, "symmetry_within_0.3_Å": {"symmetry_number": 4}, "lowest_modes_cm-1": "39 48 55 65 77 93 107 113 121 127 136 137", "structure_Å": "Mo 0.986 1.526 0.580; Mo -0.986 -1.526 -0.580; Cl -0.868 2.658 -0.080; Cl 2.424 2.913 -0.491; Cl 2.578 -0.013 1.086; Cl 1.128 2.583 2.581; Cl 0.868 -2.658 0.080; Cl -2.578 0.013 -1.086; Cl -1.128 -2.583 -2.581; Cl -2.424 -2.913 0.491; Cl 0.643 0.164 -1.525; Cl -0.643 -0.164 1.525"}, "MoCl5 (the monomer)": {"search": "The learned potential OrbMol-v2 relaxed 32 shaken starts, with its groups turned and its ligands swung about the metal. DFT relaxed the shape that it has in the crystal's start, and the potential's lowest. They ended within 0.3 kJ/mol.", "net_unpaired_electrons": 1, "ligand_atoms_at_bonding_distance": "Mo has 5 Cl", "dipole_D_in_r²SCAN": 0.65, "symmetry_within_0.3_Å": {"symmetry_number": 6}, "lowest_modes_cm-1": "50 57 119 139 169 171 176 312 375 381 402 429", "structure_Å": "Mo 0.008 0.016 -0.027; Cl -1.600 -1.192 -1.165; Cl -1.583 0.750 1.374; Cl 0.552 1.150 -1.866; Cl 1.583 1.156 1.222; Cl 1.027 -1.908 0.507"}}}, "doubts": ["Some of these results are doubtful; see the notes after them."], "notes_on_the_results": {"doubts": ["One k-point may be too few for the crystal's vibrations (its gap is 0.0 eV, and their cell has forces of up to 0.07 eV/Å), so the entropy and its lowest modes are less sure.", "The crystal has partly filled levels in rev-vdW-DF2, so its electronic state is unsure."]}, "run_times": ["r²SCAN single point on a molecule, to choose its spin, in VASP, 7 runs (6 to 12 atoms): 65 to 352 s each on 16 vCPUs (AMD EPYC).", "rev-vdW-DF2 relaxation of a crystal and its cell in VASP (12 atoms): 770 s on 16 vCPUs (AMD EPYC).", "rev-vdW-DF2 force constants of a crystal by finite differences in VASP, 4 runs (132 atoms): 15,383 to 17,779 s each on 16 vCPUs (AMD EPYC, Intel Xeon).", "phonons and free energies from the force constants, in Phonopy (12 atoms): 3 s on 4 vCPUs (AMD EPYC).", "single points on a crystal, up to r²SCAN+rVV10, in VASP (12 atoms): 692 s on 16 vCPUs (AMD EPYC).", "single points on a crystal, up to PBE0, in VASP (12 atoms): 3,675 s on 16 vCPUs (AMD EPYC).", "rev-vdW-DF2 single point on a molecule in its crystal's shape, in VASP (12 atoms): 143 s on 16 vCPUs (AMD EPYC).", "a search of a molecule's shapes, with the learned potential OrbMol-v2, 2 runs (6 to 12 atoms): 18 s each on 8 vCPUs (AMD EPYC).", "rev-vdW-DF2 relaxation of a molecule in VASP, 4 runs (6 to 12 atoms): 991 to 2,076 s each on 16 vCPUs (AMD EPYC).", "rev-vdW-DF2 force constants of a molecule by finite differences in VASP, 2 runs (6 to 12 atoms): 1,205 to 1,227 s each on 16 vCPUs (AMD EPYC).", "single points on a molecule, up to r²SCAN+rVV10, in VASP, 2 runs (6 to 12 atoms): 336 to 389 s each on 16 vCPUs (AMD EPYC, Intel Xeon).", "single points on a molecule, up to PBE0, in VASP, 2 runs (6 to 12 atoms): 123 to 263 s each on 16 vCPUs (AMD EPYC)."]}